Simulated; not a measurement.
{"title": "The residual resistivity of RuAl (CsCl type) with Ni on sites of Ru, 2.8 for each 100 of all its sites, which is 6% of its Ru sites", "composition, at.%": {"Ru": 47.2, "Al": 50.0, "Ni": 2.8}, "the perfect crystal": "RuAl (CsCl type), Pm-3m (221)", "series": ["The residual resistivity of RuAl (CsCl type) with Ni on sites of Ru", "The residual resistivity of RuAl (CsCl type) with defects, about 3 for each 100 of all the crystal's sites", "The residual resistivity of aluminides with Ni on sites of the other element, about 3 for each 100 of all the crystal's sites"], "method": "The Kubo–Greenwood formula, summed by our own script on the levels and velocities of plane-wave PAW DFT in VASP 6.6.1, in r²SCAN, PBEsol and LDA, all on structures that PBEsol relaxed at 400 eV on 2×2×2 k-points. Each method has one self-consistent run on each cell, on 8 other inequivalent k-points, at 400 eV, with a Gaussian smearing of 0.1 eV and the PBE PAW datasets Al, Ni and Ru. These cells have no spin, since PBEsol, begun with parallel moments, had kept none over 0.15 μB by the end of its relaxation, though its iterations can lose weak ones. A periodic cell conducts perfectly by itself, so each one's conductivity, as a mean over directions, was summed with an added scattering rate η of 0.1 to 0.5 eV (a Lorentzian's half width), and fitted to 1/(ρ + aη) + cη. The result is the cells' mean ρ, and the extrapolation is our own. The atoms are at rest, so it leaves out phonons, as well as grain boundaries, surfaces, spin–orbit coupling and localisation beyond the cell.", "structures found by": "Three supercells of different shapes each had 106 Ru and 106 Al sites. In each, 6 random Ru atoms were replaced by Ni. Each cell was shaken and relaxed on the learned potential PET-MAD, and PBEsol then relaxed its atoms and its cell. The disorder is frozen in, and wasn't annealed. We didn't calculate whether the crystal would hold so much, or would hold it in this form, so a real film may instead have other defects, clusters or a second phase.", "our tests": "We compared about 680 of our results with about 3 defects for each 100 sites, in PBEsol, with the dilute limit by another method and program, which they needn't match exactly. In hosts with ample carriers, about 530 defects with no spin gave a median of 0.99 times that limit, with four fifths between 0.78 and 1.22 times, and all between 0.3 and 2.5. Another 70 weak scatterers, whose limit is under 5 µΩ·cm, gave 0.8 to 2.3 times, and 34 that were run with spin 0.2 to 1.9. In semimetals and other hosts with few carriers, 46 gave 0.1 to 3.3 times. That leaves out the cases that we call unresolved and ten whose guests lay in another place, and no larger amount was compared. The functionals share these errors, so their spread is no bound on them.", "lab check": "This method narrowly passed its lab check on crystals. r²SCAN (or PBEsol, for three with moments) was off by a factor of 1.32 on average, where our limit for passing is 1.35, against the measured residual resistivities of 21 crystals with 2 to 26% of vacancies or solutes. It gave 0.6 to 1.3 times the measured value, but 3.5 times for one nitride whose perfect crystal is unstable. It put in the right order all ten pairs that differ only in amount, and whose measured values differ by over 20%. None had interstitials or exchanged atoms, and none was of NiAl, TiN, Ru, Mo, Rh or Ir.", "results": {"r²SCAN": {"the residual resistivity, in µΩ·cm": 6.0, "the same from each cell alone, µΩ·cm": [6.2, 5.5, 6.3], "the same from η of 0.2 to 0.6 eV, µΩ·cm": 6.5, "the same for the perfect crystal, which should give zero, µΩ·cm": 0.2, "states at the Fermi level, per eV and atom": 0.73, "the perfect crystal's states there": 0.78}, "PBEsol": {"the residual resistivity, in µΩ·cm": 6.3, "the same from each cell alone, µΩ·cm": [6.7, 5.6, 6.7], "the same from η of 0.2 to 0.6 eV, µΩ·cm": 7.0, "the same for the perfect crystal, which should give zero, µΩ·cm": 0.2, "states at the Fermi level, per eV and atom": 0.76, "the perfect crystal's states there": 0.81}, "LDA": {"the residual resistivity, in µΩ·cm": 6.4, "the same from each cell alone, µΩ·cm": [6.7, 5.7, 6.8], "the same from η of 0.2 to 0.6 eV, µΩ·cm": 7.1, "the same for the perfect crystal, which should give zero, µΩ·cm": 0.2, "states at the Fermi level, per eV and atom": 0.76, "the perfect crystal's states there": 0.81}}, "the methods' range, as % of their mean": 6, "the resistivity over the number of defects for each 100 of all the sites, µΩ·cm": {"r²SCAN": 2.1, "PBEsol": 2.2, "LDA": 2.3}, "the relaxed cells, in PBEsol": {"density, g/cm³": 7.94, "the perfect crystal's density, g/cm³": 8.06, "swelling over the perfect crystal with as many sites, % by volume (unsure by 0.5 points or more)": -0.4, "the largest principal strain of any cell against the perfect crystal, at equal volumes, % (unsure by up to 2 points)": 0.1, "rms move of the atoms from their sites, Å": 0.02, "shortest and typical distance from an atom of the first element to the nearest of the second, Å": {"Ni–Ni": [2.99, 4.64], "Ni–Ru": [2.91, 2.93], "Ni–Al": [2.56, 2.57], "Ru–Ru": [2.96, 2.97], "Ru–Al": [2.53, 2.57], "Al–Al": [2.94, 2.96]}}, "the first cell": {"vectors, Å": [[-0.002, -11.888, 5.945], [2.97, -5.945, -11.893], [14.852, 2.975, 2.972]], "atoms, Å": [["Al", 4.47, -10.41, -7.42], ["Al", 4.46, -16.35, -4.46], ["Al", 4.45, -13.38, -4.45], ["Al", 4.46, -13.37, -1.49], ["Al", 4.46, -10.4, -4.47], ["Al", 4.47, -10.41, -1.5], ["Al", 4.45, -10.4, 1.48], ["Al", 4.46, -10.4, 4.46], ["Al", 4.45, -7.41, -7.44], ["Al", 4.44, -7.42, -4.46], ["Al", 4.46, -7.43, -1.5], ["Al", 4.46, -7.43, 1.5], ["Al", 4.46, -7.44, 4.45], ["Al", 4.46, -4.47, -7.43], ["Al", 4.45, -4.46, -4.46], ["Al", 4.46, -4.45, -1.48], ["Al", 4.45, -4.45, 1.51], ["Al", 7.41, -10.4, -7.43], ["Al", 4.45, -13.37, 1.48], ["Al", 4.46, -1.48, -1.48], ["Al", 4.44, -1.49, 1.49], ["Al", 7.42, -16.35, -4.47], ["Al", 7.43, -13.39, -4.45], ["Al", 7.42, -13.38, -1.49], ["Al", 7.42, -10.4, -4.47], ["Al", 7.41, -10.4, -1.5], ["Al", 7.43, -10.4, 1.48], ["Al", 7.42, -10.41, 4.46], ["Al", 7.42, -7.42, -7.44], ["Al", 7.43, -7.42, -4.46], ["Al", 7.42, -7.43, -1.5], ["Al", 7.42, -7.43, 1.48], ["Al", 7.41, -7.43, 4.46], ["Al", 10.38, -13.38, -4.46], ["Al", 7.42, -4.46, -7.43], ["Al", 7.43, -4.46, -4.46], ["Al", 7.42, -4.45, -1.49], ["Al", 7.42, -4.45, 1.49], ["Al", 10.37, -10.39, -7.43], ["Al", 7.42, -13.38, 1.48], ["Al", 7.42, -1.48, -1.48], ["Al", 7.42, -1.48, 1.48], ["Al", 10.38, -7.43, -7.43], ["Al", 7.42, 1.48, 1.48], ["Al", 10.39, -13.38, -1.49], ["Al", 10.38, -10.4, -4.47], ["Al", 10.39, -10.4, -1.5], ["Al", 10.39, -10.4, 1.49], ["Al", 10.39, -10.41, 4.45], ["Al", 10.39, -7.43, -4.47], ["Al", 10.4, -7.43, -1.5], ["Al", 10.39, -7.43, 1.49], ["Al", 10.4, -7.43, 4.46], ["Al", 13.36, -13.37, -4.46], ["Al", 10.4, -4.46, -7.43], ["Al", 10.4, -4.46, -4.47], ["Al", 10.41, -4.45, -1.49], ["Al", 10.39, -4.46, 1.49], ["Al", 10.39, -4.45, 4.46], ["Al", 10.4, -1.48, -4.46], ["Al", 10.4, -1.48, -1.49], ["Al", 10.39, -1.48, 1.49], ["Al", 13.37, -7.43, -7.43], ["Al", 10.39, 1.48, 1.49], ["Al", 13.37, -13.38, -1.49], ["Al", 13.37, -10.4, -4.46], ["Al", 13.37, -10.4, -1.49], ["Al", 13.37, -10.41, 1.49], ["Al", 13.37, -10.41, 4.46], ["Al", 13.38, -7.42, -4.46], ["Al", 13.37, -7.42, -1.5], ["Al", 13.37, -7.43, 1.48], ["Al", 13.37, -7.43, 4.46], ["Al", 13.37, -7.43, 7.43], ["Al", 13.37, -4.46, -7.43], ["Al", 13.38, -4.46, -4.46], ["Al", 13.37, -4.46, -1.49], ["Al", 13.37, -4.45, 1.48], ["Al", 13.37, -4.45, 4.46], ["Al", 16.35, -10.39, -4.46], ["Al", 13.37, -1.48, -4.46], ["Al", 13.36, -1.48, -1.49], ["Al", 13.37, -1.48, 1.49], ["Al", 13.37, -1.48, 4.46], ["Al", 13.37, 1.48, 1.49], ["Al", 16.33, -4.45, -7.43], ["Al", 16.34, -13.38, -1.48], ["Al", 16.35, -10.4, -1.49], ["Al", 16.33, -10.41, 1.49], ["Al", 1.49, -13.38, 1.49], ["Al", 16.35, -7.42, -4.45], ["Al", 16.35, -7.42, -1.51], ["Al", 1.48, -10.4, -1.49], ["Al", 1.49, -10.41, 1.49], ["Al", 1.49, -10.4, 4.46], ["Al", 16.35, -4.46, -4.46], ["Al", 16.35, -4.46, -1.5], ["Al", 1.48, -7.43, -1.49], ["Al", 1.49, -7.42, 1.5], ["Al", 4.44, -13.37, -7.45], ["Al", 16.34, -1.49, -4.46], ["Al", 1.49, -4.46, -4.46], ["Al", 1.48, -4.45, -1.48], ["Al", 1.49, -4.46, 1.5], ["Al", 1.49, -1.48, -1.48], ["Al", 4.47, -7.42, -10.4], ["Ni", 2.98, -8.92, -8.92], ["Ni", 5.94, -11.9, -5.94], ["Ni", 5.94, -11.89, 2.97], ["Ni", 5.93, -8.91, -5.95], ["Ni", 8.91, -5.94, -8.93], ["Ni", 14.85, -2.97, -2.97], ["Ru", 2.97, -11.86, -8.92], ["Ru", 2.97, -5.95, -11.89], ["Ru", 2.97, -14.86, -5.95], ["Ru", 2.97, -14.86, -2.97], ["Ru", 3.01, -11.88, -5.95], ["Ru", 2.97, -11.89, -2.97], ["Ru", 2.97, -11.89, 0.0], ["Ru", 2.99, -11.89, 2.97], ["Ru", 3.02, -8.91, -5.98], ["Ru", 2.98, -8.92, -2.97], ["Ru", 2.97, -8.91, -0.01], ["Ru", 2.97, -8.92, 2.97], ["Ru", 2.97, -5.97, -8.92], ["Ru", 2.95, -5.94, -5.95], ["Ru", 2.96, -5.94, -2.97], ["Ru", 2.98, -5.94, 0.0], ["Ru", 2.97, -5.94, 3.01], ["Ru", 2.97, -2.98, -5.95], ["Ru", 2.98, -2.97, -2.97], ["Ru", 2.96, -2.98, 0.01], ["Ru", 2.98, 0.0, 0.0], ["Ru", 5.93, -14.83, -5.95], ["Ru", 5.94, -14.87, -2.98], ["Ru", 5.94, -11.89, -3.01], ["Ru", 5.94, -11.89, 0.02], ["Ru", 5.91, -8.91, -8.87], ["Ru", 5.94, -8.91, -3.02], ["Ru", 5.94, -8.92, 0.0], ["Ru", 5.94, -8.95, 2.96], ["Ru", 5.93, -8.92, 5.95], ["Ru", 5.96, -5.95, -8.92], ["Ru", 5.94, -5.96, -5.94], ["Ru", 5.94, -5.94, -2.98], ["Ru", 5.93, -5.94, 0.0], ["Ru", 5.94, -5.94, 2.97], ["Ru", 5.94, -2.97, -5.94], ["Ru", 5.94, -2.95, -2.98], ["Ru", 5.94, -2.96, 0.0], ["Ru", 5.93, -2.94, 2.98], ["Ru", 5.94, 0.0, 0.0], ["Ru", 8.91, -14.89, -2.97], ["Ru", 8.87, -11.89, -5.95], ["Ru", 8.9, -11.89, -2.98], ["Ru", 8.9, -11.89, 0.0], ["Ru", 8.88, -11.89, 2.97], ["Ru", 8.86, -8.91, -5.95], ["Ru", 8.9, -8.92, -2.98], ["Ru", 8.91, -8.91, -0.01], ["Ru", 8.9, -8.92, 2.97], ["Ru", 8.91, -8.91, 5.94], ["Ru", 8.91, -5.94, -5.97], ["Ru", 8.91, -5.94, -2.97], ["Ru", 8.9, -5.94, -0.01], ["Ru", 8.9, -5.94, 2.97], ["Ru", 8.91, -2.97, -5.95], ["Ru", 8.91, -2.97, -2.97], ["Ru", 8.91, -2.98, 0.0], ["Ru", 8.9, -2.97, 2.98], ["Ru", 8.9, 0.0, 0.0], ["Ru", 11.88, -14.86, -2.98], ["Ru", 11.87, -11.89, -5.95], ["Ru", 11.88, -11.89, -2.98], ["Ru", 11.88, -11.89, -0.01], ["Ru", 11.88, -11.89, 2.97], ["Ru", 11.88, -8.92, -5.94], ["Ru", 11.88, -8.91, -2.98], ["Ru", 11.88, -8.92, 0.0], ["Ru", 11.88, -8.92, 2.97], ["Ru", 11.88, -8.92, 5.95], ["Ru", 11.85, -5.95, -8.92], ["Ru", 11.88, -5.95, -5.95], ["Ru", 11.89, -5.94, -2.98], ["Ru", 11.88, -5.95, 0.0], ["Ru", 11.88, -5.94, 2.97], ["Ru", 11.88, -5.94, 5.94], ["Ru", 11.89, -2.97, -5.94], ["Ru", 11.91, -2.97, -2.98], ["Ru", 11.88, -2.97, 0.0], ["Ru", 11.88, -2.97, 2.97], ["Ru", 11.88, 0.0, 0.0], ["Ru", 11.89, 0.0, 2.98], ["Ru", 14.85, -14.86, -2.98], ["Ru", 14.85, -11.89, -2.98], ["Ru", 14.85, -11.89, 0.0], ["Ru", 14.85, -11.91, 2.97], ["Ru", 14.86, -8.91, -5.95], ["Ru", 14.86, -8.92, -2.97], ["Ru", 14.85, -8.91, -0.01], ["Ru", 14.85, -8.91, 2.97], ["Ru", 14.85, -8.91, 5.94], ["Ru", 14.88, -5.94, -5.94], ["Ru", 14.87, -5.92, -2.98], ["Ru", 14.86, -5.94, -0.01], ["Ru", 14.86, -5.94, 2.98], ["Ru", 14.85, -5.95, 5.94], ["Ru", 14.86, -2.98, -5.93], ["Ru", 14.85, -2.97, -0.03], ["Ru", 14.86, -2.97, 2.98], ["Ru", 14.85, 0.0, 0.0], ["Ru", 14.85, 0.01, 3.01]]}, "run_times": ["relaxations with the learned potential PET-MAD, and not DFT, 4 runs (212 atoms): 17 to 30 s each on 4 vCPUs (AMD EPYC, Intel Xeon).", "PBEsol test for moments, in VASP, 3 runs (212 atoms): 2,291 to 3,012 s each on 32 vCPUs (AMD EPYC, Intel Xeon).", "PBEsol relaxation, in VASP, 4 runs (212 atoms): 563 to 2,759 s each on 32 vCPUs (AMD EPYC, Intel Xeon).", "r²SCAN single point with optical matrix elements, in VASP, 6 runs (212 atoms): 1,900 to 6,562 s each on 32 vCPUs (AMD EPYC, Intel Xeon).", "PBEsol single point with optical matrix elements, in VASP, 6 runs (212 atoms): 965 to 3,183 s each on 32 vCPUs (AMD EPYC, Intel Xeon).", "LDA single point with optical matrix elements, in VASP, 6 runs (212 atoms): 1,904 to 3,711 s each on 32 vCPUs (AMD EPYC)."]}